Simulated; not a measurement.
{"formula": "AlPS4", "space_group": "P-42c", "property": "core-level shift in X-ray photoemission", "of": {"line": "S 2p", "reference": "2H-TaS₂, in space group 194"}, "method": {"name": "r²SCAN without spin–orbit coupling, with a core electron taken out of one atom in a supercell of 48 atoms, and the valence electrons relaxed (ΔSCF). Our own script subtracts the reference crystal's result", "program": "VASP 6.6.1, with our DFT code and pydefect 0.10.1 for a charged supercell's images", "known_error": "In our tests on 31 lines of mostly covalent crystals with a gap and no oxygen or halogen, it missed the measured shifts by 0.3 eV on average, usually too high, and by about 0.9 in diamond, AlN and ZnS, while in ionic oxides most shifts were about 1 eV too high."}, "notes": ["The hole leaves the supercell charged. The screening part includes a correction of +0.48 eV for its periodic images, with the electrons' permittivity of 4.0 to 4.2 that our DFT code gives in r²SCAN.", "Counted from the valence band's top, as the known error's measurements of such crystals are too, a shift tells as much of that top as of the atom's charge. Counted from the Fermi level, as most spectra are, the line would lie higher by up to that top's real distance from the conduction band. The top is r²SCAN's, whose error differs between kinds of state, so a small shift between two crystals with unlike tops may be the functional's.", "A positive shift is a higher binding energy than the reference's. The initial-state part is from the level's depth in the ground state, and the screening part is positive where the hole is screened less well than in the reference. Satellites, vibrations and surfaces are left out.", "The level's depth is from the crystal's own cell, and the screening part from two runs of the supercell with the same settings, with the hole and without. There the hole's atom is a species of its own, and the others may have softer PAW files.", "The reference was calculated at its measured structure.", "The remaining notes are on the crystal's structure and ground state.", "The gap in r²SCAN+rVV10 is typically 20 to 30% too narrow, by our tests."], "values": {"binding_energy_from_the_valence_band_top_eV": 161.4, "binding_energy_shift_eV": 0.59, "initial_state_part_eV": -0.57, "screening_part_eV": 1.16, "counted_from": "the valence band's top", "reference_counted_from": "the Fermi level"}, "structure": {"cell": {"a": 5.678, "c": 8.968}, "sites": [["Al", "2a", 0, 0, 0.25], ["P", "2b", 0.5, 0, 0.25], ["S", "8n", 0.2042, 0.2764, 0.6235]], "relaxed_in": "r²SCAN+rVV10", "starting_structure": "a calculated one from the Materials Project"}, "ground_state": {"method": "r²SCAN+rVV10", "program": "our DFT code", "energy_above_hull_meV_per_atom": 0, "magnetic_order": "none"}, "run_times": {"this_property": ["Our DFT code, r²SCAN DFPT permittivity and Born charges with their ground state (12 atoms, 36 k-points, 144-point k-mesh for the field's response in a reduced basis): 56 s on 16 vCPUs (AMD EPYC).", "pydefect, image-charge correction: 1 s on 4 vCPUs (AMD EPYC).", "Its runs, timed or not, include those on its reference."]}}